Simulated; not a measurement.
{"formula": "YGa2BO6", "space_group": "C2/c", "property": "Seebeck coefficient against doping and temperature", "of": {"carriers": "holes"}, "method": {"name": "Boltzmann equation at a constant relaxation time, on HSE06's bands with spin–orbit coupling, as our own script fitted them to its levels and r²SCAN's", "program": "The DFT code and BoltzTraP2 26.3.1", "known_error": "In our only tests with gaps over 1 eV in r²SCAN, on three oxides and TiCoSb, whose gaps reach 2.2 eV, it fell short of all 14 measured coefficients, typically by a third."}, "notes": ["BoltzTraP2 interpolated the bands from 157 k-points that symmetry leaves distinct, and misses further points near the edges by about 1 meV.", "Each mass is that of one parabolic band with as many holes and the same conductivity or Seebeck coefficient.", "The values without an axis are for grains of all orientations side by side. In so low a symmetry the axes are the conductivity's principal ones, which are found anew at each doping and temperature.", "While one sign of carrier conducts, the coefficient depends on how the relaxation time changes with energy, and not on its length. The second set of values has scattering in proportion to the density of states, which in doped crystals missed measurements by more, nearly always falling short, and sometimes had the wrong sign.", "Doping only moves the Fermi level in the static crystal's bands, which is crude at 10²¹ per cm³. Phonon drag and polarons are left out, and whether the crystal can be so doped or so heated isn't calculated.", "The remaining notes are on the crystal's structure and ground state.", "The gap in r²SCAN is typically 20 to 30% too narrow, by our tests."], "caution": "Some of these results are doubtful; see the notes after them.", "values": {"net_doping_per_cm3": [1e+18, 1e+19, 1e+20, 1e+21], "seebeck_coefficient_microvolt_per_K": {"300 K": [651, 454, 266, 124], "600 K": [776, 578, 382, 197], "900 K": [832, 634, 436, 242]}, "seebeck_coefficient_with_scattering_by_density_of_states_microvolt_per_K": {"300 K": [555, 358, 168, 18], "600 K": [676, 478, 281, 100], "900 K": [746, 548, 350, 160]}, "seebeck_coefficient_by_axis_microvolt_per_K": {"best conducting": {"300 K": [645, 447, 258, 113], "600 K": [765, 566, 370, 186], "900 K": [821, 623, 425, 232]}, "second": {"300 K": [656, 459, 271, 130], "600 K": [777, 579, 382, 195], "900 K": [828, 630, 432, 237]}, "third": {"300 K": [665, 468, 281, 145], "600 K": [807, 609, 413, 229], "900 K": [862, 663, 465, 271]}}, "conductivity_over_relaxation_time_1e18_per_ohm_m_s": {"300 K": [0.011, 0.11, 1.0, 7.9], "600 K": [0.0062, 0.062, 0.61, 5.3], "900 K": [0.0042, 0.042, 0.41, 3.8]}, "conductivity_over_relaxation_time_by_axis_1e18_per_ohm_m_s": {"best conducting": {"300 K": [0.018, 0.18, 1.7, 12], "600 K": [0.0095, 0.095, 0.93, 7.8], "900 K": [0.006, 0.06, 0.6, 5.4]}, "second": {"300 K": [0.0095, 0.095, 0.92, 7.1], "600 K": [0.0057, 0.057, 0.56, 4.8], "900 K": [0.0038, 0.038, 0.38, 3.4]}, "third": {"300 K": [0.005, 0.05, 0.49, 4.1], "600 K": [0.0035, 0.035, 0.35, 3.2], "900 K": [0.0027, 0.027, 0.27, 2.6]}}, "fermi_level_below_the_valence_band_top_eV": {"300 K": [-0.13, -0.07, 0.0, 0.08], "600 K": [-0.34, -0.22, -0.1, 0.03], "900 K": [-0.58, -0.4, -0.22, -0.04]}, "conductivity_mass_in_electron_masses": {"300 K": [2.6, 2.6, 2.7, 3.6], "600 K": [4.5, 4.5, 4.6, 5.3], "900 K": [6.7, 6.7, 6.8, 7.4]}, "seebeck_mass_in_electron_masses": {"300 K": [3.4, 3.4, 3.6, 4.7], "600 K": [4.5, 4.5, 4.5, 4.7], "900 K": [4.6, 4.6, 4.6, 4.6]}, "highest_power_factor_over_relaxation_time_1e10_W_per_m_K2_s": {"300 K": 12, "600 K": 21, "900 K": 22}, "doping_at_that_power_factor_per_cm3": {"300 K": 9e+20, "600 K": 1e+21, "900 K": 1e+21}, "seebeck_coefficient_at_that_power_factor_microvolt_per_K": {"300 K": 128, "600 K": 197, "900 K": 242}, "gap_of_these_bands_eV": 5.37}, "structure": {"cell": {"a": 10.333, "b": 8.498, "c": 5.88, "beta": 117.74}, "sites": [["Y", "4e", 0, 0.1737, 0.25], ["Ga", "8f", 0.1984, 0.433, 0.1473], ["B", "4e", 0, 0.8221, 0.25], ["O", "8f", 0.0859, 0.2636, 0.9843], ["O", "8f", 0.0994, 0.0755, 0.6931], ["O", "8f", 0.1631, 0.4021, 0.4277]], "relaxed_in": "r²SCAN", "starting_structure": "a calculated one from the Alexandria database"}, "ground_state": {"method": "r²SCAN", "program": "dft", "energy_above_hull_meV_per_atom": 83, "magnetic_order": "none"}, "notes_on_the_results": {"notes": ["The bands are r²SCAN's, corrected by a fit to HSE06's own levels at 38 k-points. Near the edges the fit misses a point that is left out of it by about 3 meV, on average.", "The bands have a gap of 5.37 eV, against a gap of 4.19 eV in r²SCAN with spin–orbit coupling.", "Within 0.3 eV of their top, the valence bands have maxima at the zone-boundary point k = (1, 0, 0) (one valley), at Γ (one valley, 0.05 eV lower), at the zone-boundary point k = (1, 0, 0) (one valley, 0.11 eV lower), at the zone-boundary point k = (0, 0, 0.5) (one valley, 0.14 eV lower) and further off at other points. Here k is in the reciprocal axes of the conventional cell. Valleys with a barrier of under 15 meV between them count as one.", "The highest power factor is sought among the dopings of 10¹⁷ to 10²¹ per cm³ that give the coefficient the carriers' own sign, and leave the Fermi level within 0.5 eV of the gap. At 600 and 900 K it is still rising at one of those limits."]}, "run_times": {"this_property": ["r²SCAN+SOC single point with band energies, 5 runs (20 atoms, 45 k-points): from 14 s (bands at 35 k-points) to 60 s (bands at 95 k-points) on 16 vCPUs (Intel Xeon), summing to 2.3 min.", "Gaussian-process model of a hybrid's correction to the bands, 3 runs: 1 to 2 s each on 4 vCPUs (AMD EPYC), summing to 4 s.", "HSE06+SOC single point with band energies, 2 runs (20 atoms, 18 k-points, light settings): 2.4 min (bands at 12 k-points) and 3.5 min (bands at 18 k-points) on 16 vCPUs (Intel Xeon).", "BoltzTraP2, band interpolation and Boltzmann transport (20 atoms, 13 bands, 157 irreducible k-points): 5 s on 4 vCPUs (AMD EPYC).", "BoltzTraP2, band interpolation and search for valleys (20 atoms, 13 bands, 157 irreducible k-points): 3 s on 4 vCPUs (AMD EPYC).", "Together these used 2.2 vCPU-hours."]}}